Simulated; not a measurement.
{"material": "amorphous Nb₃₆Ti₃₆Ta₂₈ oxide", "family": "optical oxide films and glasses", "design": {"base": "Ta", "second": "Nb", "second_percent": 36, "third": "Ti", "third_percent": 36, "fourth": null, "fourth_percent": 0}, "nominal_atomic_percent": {"Nb": 10.84, "O": 69.88, "Ta": 8.43, "Ti": 10.84}, "method": "One cell of this glass, which learned potentials quenched from the melt and DFT then relaxed. One cell's values scatter about the glass's. Springs kept the hot anions from pairing. So fast a quench leaves more disorder than a real glass has, and the composition may really crystallise or unmix. VASP then calculated the cells in r²SCAN+rVV10 at one k-point, without spin. A learned potential proposes how the ions follow a strain or a field, and directions in which it slides are pinned. That can leave one cell's modulus a fifth too high. The moduli are Voigt's averages, an upper bound. Neighbours are counted within 1.32 times the cation's usual distance to its three nearest anions, and their means are over the cations. The mean bond length averages each kind of bond's median. The formation energy is from the elements' crystals and molecules, with no correction. The electrons' responses are plain r²SCAN's. The spectrum is of independent electrons on a finer mesh, with the empty bands raised by HSE06's shift. Tauc's line is fitted where α is 30,000 to 200,000 per cm, and no gap is given where it ends well below the cells' lowest transitions. The index is at 633 nm, from ε∞ in a finite field, with that spectrum's dispersion.", "check_against_measurements": {"summary": "Against measurements on dense films and bulk glasses of oxides and oxynitrides, this method's mean error, and its root-mean-square error in a change, were: density 1% low and 5% (45 cases); Young's modulus 18% low and 21% (29 cases); index 1% high and 3% (34 cases); dielectric constant κ 3% low and 37% (76 cases); Tauc gap 13% low and 23% (31 cases, and 1 with no value). Over amorphous materials of all sorts, they were 1% high and 2% for 50 bond lengths, and 1% high and 13% for 53 coordination numbers. No formation energy or thermal conductivity was compared.", "properties": {"density": {"bar": "met", "least_change_taken_as_resolved": "12%"}, "Young's modulus": {"bar": "missed, with an error in a change of 21% (23% among films), against a bar of 11% and 64% for predicting no change", "least_change_taken_as_resolved": "26%"}, "refractive index": {"bar": "missed, with an error in a change of 4.1% among films, against a bar of 3.5% and 19% for predicting no change", "least_change_taken_as_resolved": "7%"}, "dielectric constant κ": {"bar": "missed, with an error in a change of 37% (45% among films), against a bar of 15% and 90% for predicting no change", "least_change_taken_as_resolved": "57%"}, "Tauc gap": {"bar": "missed, with an error in a change of 23%, against a bar of 9% and 39% for predicting no change", "least_change_taken_as_resolved": "26%"}, "mean bond length": {"bar": "missed, with an error in a change of 2.7% among films, against a bar of 2% and 22% for predicting no change", "least_change_taken_as_resolved": "4%"}, "mean coordination number": {"bar": "missed, with an error in a change of 13% (15% among films), against a bar of 10% and 69% for predicting no change", "least_change_taken_as_resolved": "17%"}}}, "atoms_in_the_cell": {"Nb": 11, "O": 72, "Ta": 9, "Ti": 11}, "density_g_per_cm3": 5.08, "youngs_modulus_gpa": 85.731, "mean_coordination": 5.516, "mean_bond_length_angstrom": 1.936, "formation_energy_ev_per_atom": -3.042, "static_dielectric_constant": 25.057, "refractive_index": 2.211, "tauc_gap_ev": 4.165, "bulk_modulus_gpa": 71.817, "shear_modulus_gpa": 32.947, "electronic_dielectric_constant": 4.636, "hse06_gap_between_levels_at_gamma_ev": 4.18, "failures": [], "structure_from_the_learned_potential": {"cubic_cell_side_angstrom": 11.254, "positions_angstrom": {"Nb": [[0.617, 8.151, 9.062], [5.931, 3.585, 8.553], [11.193, 0.011, 10.962], [5.504, 6.706, 2.64], [8.587, 9.731, 9.311], [9.103, 4.617, 7.131], [8.648, 7.564, 1.315], [8.106, 10.725, 1.494], [10.544, 9.928, 4.065], [10.076, 5.284, 10.655], [2.199, 11.034, 7.039]], "O": [[2.09, 7.293, 9.623], [0.316, 9.494, 10.41], [7.834, 1.573, 1.52], [1.955, 6.992, 4.031], [10.678, 6.918, 9.798], [4.668, 7.223, 10.272], [10.212, 6.394, 1.286], [8.815, 9.171, 0.159], [3.057, 3.789, 2.524], [0.648, 1.382, 10.054], [4.801, 0.617, 4.489], [8.334, 6.307, 11.007], [4.731, 3.265, 4.868], [4.117, 3.05, 9.02], [4.074, 7.281, 1.745], [10.589, 3.702, 6.49], [2.578, 2.727, 0.025], [5.078, 4.616, 7.144], [11.142, 8.021, 4.854], [8.46, 8.396, 5.153], [5.202, 10.248, 9.089], [5.713, 4.903, 1.936], [7.243, 8.211, 9.323], [6.427, 10.902, 2.739], [2.929, 1.883, 6.569], [5.822, 1.606, 7.285], [3.377, 6.94, 6.306], [10.03, 8.373, 2.614], [0.984, 9.217, 3.062], [9.3, 6.479, 6.951], [9.158, 3.382, 3.031], [3.684, 9.945, 2.498], [1.526, 7.732, 1.204], [6.533, 7.385, 0.909], [0.121, 0.305, 3.75], [8.127, 4.735, 5.351], [7.609, 10.72, 8.173], [4.119, 10.966, 6.805], [9.834, 8.9, 8.189], [2.936, 0.511, 9.147], [5.889, 8.145, 3.933], [0.764, 1.011, 6.847], [1.022, 2.682, 4.52], [6.393, 2.479, 10.208], [2.932, 5.428, 0.215], [5.323, 2.19, 2.064], [7.697, 8.984, 2.309], [4.688, 5.632, 4.092], [1.374, 3.349, 8.329], [0.594, 7.554, 7.132], [0.303, 2.632, 1.722], [1.007, 5.407, 2.259], [9.578, 4.624, 8.983], [10.487, 5.859, 3.958], [4.649, 0.421, 0.445], [2.113, 9.721, 5.585], [9.592, 11.2, 9.863], [8.806, 10.666, 3.621], [6.506, 10.277, 5.836], [2.847, 1.205, 2.861], [7.064, 11.06, 11.246], [7.622, 3.528, 7.645], [1.623, 9.751, 8.183], [2.361, 4.42, 6.025], [6.358, 5.146, 9.494], [10.324, 10.03, 5.89], [7.809, 6.351, 2.802], [0.479, 4.552, 10.924], [9.295, 3.639, 0.295], [9.915, 0.395, 1.192], [1.325, 11.071, 1.093], [3.149, 9.306, 11.152]], "Ta": [[1.797, 4.22, 1.1], [8.88, 5.091, 3.726], [1.147, 2.945, 6.403], [7.163, 9.487, 4.291], [1.867, 7.852, 5.672], [0.392, 7.166, 2.799], [6.486, 6.864, 10.317], [4.543, 0.357, 2.657], [2.429, 2.349, 9.495]], "Ti": [[1.134, 1.641, 3.073], [3.101, 7.204, 11.242], [5.866, 10.992, 7.475], [4.579, 1.747, 5.87], [9.562, 2.45, 1.521], [6.289, 1.548, 0.429], [4.739, 3.778, 3.003], [3.987, 10.66, 10.291], [3.974, 5.185, 5.827], [9.912, 8.162, 6.346], [2.121, 9.535, 1.639]]}}, "structure_relaxed_by_dft": {"cubic_cell_side_angstrom": 11.227, "positions_angstrom": {"Nb": [[0.545, 8.018, 9.104], [5.852, 3.555, 8.486], [11.209, 0.063, 10.863], [5.503, 6.7, 2.739], [8.493, 9.702, 9.372], [9.021, 4.63, 6.932], [8.63, 7.411, 1.373], [8.136, 10.611, 1.453], [10.472, 9.946, 4.132], [9.956, 5.134, 10.594], [2.235, 11.033, 6.969]], "O": [[2.06, 7.217, 9.66], [0.511, 9.654, 10.072], [7.814, 1.494, 1.464], [2.052, 7.203, 4.259], [10.663, 6.989, 10.147], [4.65, 7.238, 10.273], [9.768, 5.818, 1.571], [8.854, 9.09, 0.188], [3.008, 3.715, 2.55], [0.539, 1.56, 10.034], [4.853, 0.544, 4.444], [8.32, 6.305, 10.904], [4.953, 3.196, 4.742], [4.117, 2.853, 8.936], [4.104, 7.246, 1.776], [10.592, 3.711, 6.507], [2.605, 2.747, 11.223], [4.995, 4.613, 7.12], [11.157, 8.104, 4.964], [8.559, 8.551, 5.04], [5.142, 10.261, 9.07], [5.756, 4.882, 2.039], [7.168, 8.196, 9.299], [6.397, 10.815, 2.685], [2.921, 1.885, 6.31], [5.845, 1.642, 7.228], [3.304, 7.084, 6.502], [10.088, 8.156, 2.572], [0.92, 9.299, 3.082], [9.057, 6.536, 6.86], [9.213, 3.323, 2.918], [3.69, 9.871, 2.476], [1.553, 7.734, 1.302], [6.542, 7.301, 0.94], [0.014, 0.379, 3.693], [8.283, 4.661, 5.13], [7.57, 10.766, 8.236], [4.124, 10.989, 6.798], [9.733, 8.842, 8.23], [2.743, 0.407, 9.104], [5.875, 8.189, 3.969], [0.818, 1.082, 6.986], [0.938, 2.739, 4.504], [6.404, 2.392, 10.125], [2.963, 5.387, 0.26], [5.287, 2.142, 1.993], [7.74, 8.91, 2.324], [4.61, 5.686, 4.171], [1.486, 3.464, 8.284], [0.405, 7.381, 7.207], [0.329, 2.614, 1.665], [1.065, 5.477, 2.284], [9.639, 4.763, 8.846], [10.619, 5.856, 4.106], [4.612, 0.367, 0.417], [2.076, 9.933, 5.393], [9.561, 11.15, 9.871], [8.765, 10.712, 3.539], [6.538, 10.281, 5.867], [2.809, 1.131, 2.918], [7.061, 10.926, 11.163], [7.592, 3.621, 7.592], [1.842, 9.338, 7.771], [2.36, 4.487, 5.932], [6.23, 5.072, 9.533], [10.352, 10.132, 5.938], [7.741, 6.418, 2.955], [0.455, 4.566, 10.934], [9.249, 3.443, 0.113], [9.926, 0.324, 1.159], [1.348, 11.053, 0.993], [3.125, 9.235, 11.147]], "Ta": [[1.779, 4.205, 1.118], [9.073, 5.118, 3.476], [1.172, 2.996, 6.383], [7.125, 9.567, 4.24], [1.792, 8.106, 5.971], [0.573, 7.168, 3.041], [6.452, 6.819, 10.303], [4.507, 0.335, 2.609], [2.363, 2.315, 9.463]], "Ti": [[1.101, 1.672, 3.089], [3.101, 7.174, 0.032], [5.884, 11.002, 7.475], [4.632, 1.754, 5.758], [9.54, 2.347, 1.448], [6.282, 1.453, 0.353], [4.743, 3.706, 2.963], [3.895, 10.595, 10.254], [3.878, 5.417, 5.887], [9.814, 8.149, 6.403], [2.093, 9.525, 1.677]]}}, "run_times": ["melt and quench on the learned potential PET-MAD-S 1.6, 6 runs (96 to 103 atoms): 4,883 to 11,215 s each on 4 vCPUs (AMD EPYC, Intel Xeon).", "r²SCAN+rVV10 relaxation in VASP, 6 runs (96 to 103 atoms): 666 to 1,771 s each on 16 vCPUs (AMD EPYC, Intel Xeon).", "r²SCAN response to a field in VASP, 4 runs (96 to 103 atoms): 1,650 to 4,510 s each on 16 vCPUs (AMD EPYC, Intel Xeon).", "r²SCAN+rVV10 force constants in VASP, 4 runs (96 to 103 atoms): 596 to 1,116 s each on 16 vCPUs (AMD EPYC, Intel Xeon).", "r²SCAN+rVV10 elastic constants in VASP, 6 runs (96 to 103 atoms): 1,048 to 2,642 s each on 16 vCPUs (AMD EPYC, Intel Xeon).", "HSE06 levels in VASP, 4 runs (96 to 103 atoms): 203 to 371 s each on 16 vCPUs (AMD EPYC, Intel Xeon).", "r²SCAN optical spectrum in VASP, 4 runs (96 to 103 atoms): 576 to 1,287 s each on 16 vCPUs (AMD EPYC, Intel Xeon).", "r²SCAN response to a field in VASP (again, by damped steps, as the Born charges had missed their sum rule) (103 atoms): 5,906 s on 16 vCPUs (AMD EPYC)."]}